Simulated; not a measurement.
{"formula": "Sr2InSn6", "space_group": "Immm", "property": "orbital make-up of the electronic states", "method": {"name": "r²SCAN, with Löwdin's projections of the states", "program": "our DFT code", "known_error": "In our tests on 61 crystals, our DFT code and VASP agreed within 0.05 eV on a centre and 1 point on a share nine times in ten, but another choice of orbitals often changes a share by 10 to 60% of itself, and typically moves a centre by 0.1 eV, or by 0.3 for an early metal's d and 0.7 for a metal's p."}, "notes": ["Our DFT code projects the states on free atoms' orbitals, made orthogonal by Löwdin's method, and our own script averages over energy, so counts and shares are approximate.", "A shell's centre is the mean energy of the middle 80% of its filled states, over all its element's atoms, and its marks are the means around their 10% and 90% points. Its count includes its share of the bonds, so a formally empty shell has one too.", "Energies are from the Fermi level, and states are counted down to −17 eV. A shell may have gaps between its marks, so its centre is a mean and needn't be a level. Weight in a distant band can pull a mark far out, and the centre too.", "Densities of states are of both spins, and are converged to about 5%, except beside narrow peaks and in dips. Those at the Fermi level are averaged over about 0.1 eV, so beside a steep edge they take in its tail.", "The rest of the states lies in shells that aren't named, such as most elements' outer s, or in no orbital, as between the atoms. Most metals' empty p shells aren't projected on, so their neighbours' counts and shares take in part of that weight.", "The empty d shell of Sr is projected on for the shares, and not for the counts.", "The d shell of Sr is wide enough to take in part of the neighbours' states, so its weight at the Fermi level can be too high.", "These states are calculated without spin–orbit coupling, which would split In 5p and Sn 5p.", "The remaining notes are on the crystal's structure and ground state.", "r²SCAN puts grey tin, the reference for Sn, about 0.1 eV per atom too far below white tin, the metal (against the real difference in Mehl et al., arXiv:2010.07168). So a metal's formation energy can be about 0.1 eV too high for each Sn atom, as our fit to measured intermetallics also finds, with a wide scatter. That changes its energy above the hull only where elemental Sn is a competing phase."], "values": {"filled_shells": {"In 5s": {"electrons_per_atom": 1.3, "centre_eV": -5.56, "lower_mark_eV": -8.9, "upper_mark_eV": -1.9}, "In 5p": {"electrons_per_atom": 1.8, "centre_eV": -3.49, "lower_mark_eV": -8.5, "upper_mark_eV": -0.5}, "Sn 5s": {"electrons_per_atom": 1.6, "centre_eV": -7.25, "lower_mark_eV": -9.4, "upper_mark_eV": -3.1}, "Sn 5p": {"electrons_per_atom": 2.8, "centre_eV": -2.58, "lower_mark_eV": -6.6, "upper_mark_eV": -0.8}}, "states_at_the_fermi_level_per_eV_per_atom": 0.38, "mean_states_per_eV_per_atom_in_ranges_from_the_fermi_level": {"−1.5 to 0 eV": 0.43, "−0.3 to 0 eV": 0.36, "0 to 0.3 eV": 0.41, "0 to 1.5 eV": 0.51}, "shares_at_the_fermi_level_percent": {"Sn 5p": 49, "Sr 4d": 16, "In 5p": 13, "Sn 5s": 10, "In 5s": 5, "the rest": 6}, "states_at_the_fermi_level_per_eV_per_atom_of_its_element": {"Sr 4d": 0.27, "In 5s": 0.18, "In 5p": 0.45, "Sn 5s": 0.06, "Sn 5p": 0.28}}, "structure": {"cell": {"a": 4.647, "b": 7.282, "c": 16.74}, "sites": [["Sr", "4i", 0, 0, 0.3837], ["In", "2b", 0, 0.5, 0.5], ["Sn", "4g", 0, 0.2609, 0], ["Sn", "8l", 0, 0.1996, 0.1968]], "relaxed_in": "r²SCAN", "starting_structure": "a calculated one from the Alexandria database"}, "ground_state": {"method": "r²SCAN", "program": "our DFT code", "energy_above_hull_meV_per_atom": 100, "magnetic_order": "none"}, "notes_on_the_results": {"notes": ["Within 1.5 eV of the Fermi level the density of states, per eV and atom and averaged over about 0.1 eV, is highest (0.70) at the lower end of that range. Within 1.5 eV of the Fermi level it is lowest (0.32) at −0.45 eV."]}, "run_times": {"this_property": ["Our DFT code, r²SCAN single point with density of states, 2 runs (9 atoms, 8×8×8 k-mesh, 15×15×15 k-mesh for the density of states): 93 to 94 s each on 16 vCPUs (Intel Xeon).", "Of these, the runs added for the analysis of the shells (methods run: r²SCAN) used 25 vCPU-minutes.", "Of these, the runs added for the analysis of the Fermi level (methods run: r²SCAN) used 25 vCPU-minutes.", "A calculation may also rest on runs that weren't added for it."]}}